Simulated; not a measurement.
{"formula": "AlBr3", "space_group": "P2_1/c", "property": "refractive index and optical absorption", "method": {"name": "r²SCAN+rVV10 by independent particles, moved to HSE06's gap, without excitons, local fields, phonons or spin–orbit coupling", "program": "dft", "known_error": "In our tests on three crystals of molecules or rare-gas atoms the refractive index was 6 to 9% too high, partly because their relaxed cells are denser than the measured ones."}, "notes": ["The onsets rest on HSE06's gap, which is too narrow in such crystals, and leave out excitons, which lower a real edge and so take back much of that error, or reverse it. In our two tests, that gap lay 0.3 and 0.4 eV above the measured edge of absorption.", "The remaining notes are on the crystal's structure and ground state.", "A real form can lie above another if it is made at high pressure or temperature. DFT can also misrank two forms, as r²SCAN puts rutile above anatase, and hcp Co above bcc.", "Another structure of this formula may hold other molecules, as an isomer does, and then isn't a form of the same compound.", "In a crystal of molecules, the gap in r²SCAN+rVV10 was typically 35 to 45% narrower than by G₀W₀ in our tests."], "caution": "Some of these results are doubtful; see the notes after them.", "values": {"refractive_index_at_long_wavelengths": 1.79, "electronic_permittivity": 3.19, "refractive_index_at_589_nm": 1.82, "refractive_index_at_589_nm_by_polarisation": {"at 20° from c": 1.79, "at 27° from a": 1.83, "along b": 1.83}, "birefringence_at_long_wavelengths": 0.042, "birefringence_at_589_nm": 0.045, "abbe_number": 35, "onset_of_direct_absorption_at_1_per_μm_eV": 5.33, "onset_above_band_gap_eV": 0.12, "onset_of_direct_absorption_at_10_per_μm_eV": 6.05, "direct_absorption_at_589_nm_per_μm": 0, "efficiency_of_an_ideal_solar_cell_0.5_μm_thick_by_direct_absorption_percent": 0.0}, "structure": {"cell": {"a": 7.436, "b": 6.894, "c": 10.069, "beta": 96.84}, "sites": [["Al", "4e", 0.2012, 0.0952, 0.0494], ["Br", "4e", 0.0784, 0.5713, 0.3475], ["Br", "4e", 0.251, 0.0923, 0.5058], ["Br", "4e", 0.4116, 0.5874, 0.6693]], "relaxed_in": "r²SCAN+rVV10", "starting_structure": "a measured one from the Crystallography Open Database"}, "ground_state": {"method": "r²SCAN+rVV10", "program": "dft", "energy_above_hull_meV_per_atom": 26, "magnetic_order": "none"}, "notes_on_the_results": {"notes": ["Every transition is moved up by 0.63 eV, which makes the least direct gap 5.21 eV, as in HSE06. That is also its band gap.", "The transition across r²SCAN+rVV10's least direct gap, at Γ, is weak: its Kane energy 2|p|²/m is 0.26 eV, as a mean over polarisations. The first transition at that point whose mean Kane energy is 1 eV or more lies 0.05 eV higher.", "Some polarisation reaches 1 per μm at 5.27 eV, and at 5.60 eV all of them do, a spread of 0.33 eV. The first polarisation lies at 29° from a and the last along b, 90° apart.", "Up to 12 eV, the mean ε₂, smoothed by 0.1 eV, has peaks of 5.5 at 8.4 eV and 6.9 at 9.5 eV.", "Spin–orbit coupling, which is left out, narrows the band gap by 0.06 eV, and may move the onsets by as much.", "The remaining notes are on the crystal's structure and ground state.", "Its volume ends 6% smaller than in the measured structure from which it began. The calculation leaves out thermal and zero-point expansion.", "The crystal lies 26 meV per atom above another structure of this formula, one built by analogy with a form of InBr₃, in space group C2/m."]}, "run_times": {"this_property": ["HSE06 single point with band energies (16 atoms, 12 k-points, bands at 6 k-points): 22 s on 16 vCPUs (Intel Xeon).", "r²SCAN+rVV10 single point with independent-particle optics (16 atoms, 36 k-points, 18-point k-mesh for the optics, 137 bands, k·p interpolation between the k-points): 67 s on 4 vCPUs (Intel Xeon).", "r²SCAN+rVV10 single point with independent-particle optics (16 atoms, 36 k-points, 1 k-point for the optics, 49 empty bands): 42 s on 4 vCPUs (Intel Xeon).", "Together these used 13 vCPU-minutes."]}}